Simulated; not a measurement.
{"formula": "BaMg6Zn3", "space_group": "P2_1/m", "property": "orbital make-up of the electronic states", "method": {"name": "r²SCAN, with Löwdin's projections of the states", "program": "our DFT code", "known_error": "In our tests on 61 crystals, our DFT code and VASP agreed within 0.05 eV on a centre and 1 point on a share nine times in ten, but another choice of orbitals often changes a share by 10 to 60% of itself, and typically moves a centre by 0.1 eV, or by 0.3 for an early metal's d and 0.7 for a metal's p."}, "notes": ["Our DFT code projects the states on free atoms' orbitals, made orthogonal by Löwdin's method, and our own script averages over energy, so counts and shares are approximate.", "A shell's centre is the mean energy of the middle 80% of its filled states, over all its element's atoms, and its marks are the means around their 10% and 90% points. Its count includes its share of the bonds, so a formally empty shell has one too.", "In our tests against measurement (in arXiv:1505.05245 and arXiv:2007.11150), r²SCAN put the d states of Zn and Cd 1.6 to 3.2 eV too high.", "Energies are from the Fermi level, and states are counted down to −17 eV. A shell may have gaps between its marks, so its centre is a mean and needn't be a level. Weight in a distant band can pull a mark far out, and the centre too.", "Densities of states are of both spins, and are converged to about 5%, except beside narrow peaks and in dips. Those at the Fermi level are averaged over about 0.1 eV, so beside a steep edge they take in its tail.", "The empty d shell of Ba is projected on for the shares, and not for the counts.", "The d shell of Ba is wide enough to take in part of the neighbours' states, so its weight at the Fermi level can be too high.", "These states are calculated without spin–orbit coupling, which would split Ba 5p."], "caution": "Some of these results are doubtful; see the notes after them.", "values": {"filled_shells": {"Ba 5p": {"electrons_per_atom": 6.0, "centre_eV": -13.86, "lower_mark_eV": -13.9, "upper_mark_eV": -13.8}, "Zn 3d": {"electrons_per_atom": 10.0, "centre_eV": -7.45, "lower_mark_eV": -7.7, "upper_mark_eV": -7.3}}, "states_at_the_fermi_level_per_eV_per_atom": 0.44, "mean_states_per_eV_per_atom_in_ranges_from_the_fermi_level": {"−1.5 to 0 eV": 0.42, "−0.3 to 0 eV": 0.45, "0 to 0.3 eV": 0.43, "0 to 1.5 eV": 0.4}, "shares_at_the_fermi_level_percent": {"Ba 5d": 26, "the rest": 74}, "states_at_the_fermi_level_per_eV_per_atom_of_its_element": {"Ba 5d": 1.14, "Zn 3d": 0.005}}, "structure": {"cell": {"a": 8.423, "b": 4.616, "c": 12.085, "beta": 99.87}, "sites": [["Ba", "2e", 0.0608, 0.25, 0.2357], ["Mg", "2e", 0.1083, 0.25, 0.5664], ["Mg", "2e", 0.3349, 0.25, 0.864], ["Mg", "2e", 0.4, 0.25, 0.4678], ["Mg", "2e", 0.5914, 0.25, 0.7187], ["Mg", "2e", 0.6589, 0.25, 0.3211], ["Mg", "2e", 0.7236, 0.25, 0.9772], ["Zn", "2e", 0.0663, 0.25, 0.9687], ["Zn", "2e", 0.441, 0.25, 0.1214], ["Zn", "2e", 0.7809, 0.25, 0.5486]], "relaxed_in": "r²SCAN", "starting_structure": "a calculated one from the Alexandria database"}, "ground_state": {"method": "r²SCAN", "program": "our DFT code", "energy_above_hull_meV_per_atom": 51, "magnetic_order": "none"}, "notes_on_the_results": {"notes": ["Within 1.5 eV of the Fermi level the density of states, per eV and atom and averaged over about 0.1 eV, is highest (0.52) at −0.80 eV. Within 1.5 eV of the Fermi level it is lowest (0.32) at −0.45 eV.", "The rest of the states lies in shells that aren't named, such as most elements' outer s, or in no orbital, as between the atoms. At the Fermi level it is so large that the named shells are a poor description. Most metals' empty p shells aren't projected on, so their neighbours' counts and shares take in part of that weight."]}, "run_times": {"this_property": ["Our DFT code, r²SCAN single point with density of states, 2 runs (20 atoms, 120 k-points, 672-point k-mesh for the density of states): 85 to 88 s each on 16 vCPUs (AMD EPYC).", "Of these, the runs added for the analysis of the shells (methods run: r²SCAN) used 23 vCPU-minutes.", "Of these, the runs added for the analysis of the Fermi level (methods run: r²SCAN) used 23 vCPU-minutes.", "A calculation may also rest on runs that weren't added for it."]}}